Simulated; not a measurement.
{"formula": "ScPtZn11", "space_group": "C2/m", "property": "electric field gradients and quadrupole couplings", "method": {"name": "r²SCAN", "program": "dft", "known_error": "These runs use's own PAW data, which differ from the ground state's."}, "notes": ["The gradients are for atoms at rest. Vzz is the tensor's principal value of largest size. A coupling is the size of eQVzz/h, for the isotope's tabulated quadrupole moment Q (Stone, IAEA, INDC(NDS)-0833, 2021). A site's number counts its element's sites in the structure's order.", "Spin–orbit coupling is left out, which can move the gradients at and beside Pt. In our tests it moved some heavy elements' by next to nothing, and Bi's in Bi₂Se₃ by over half.", "At Sc, Zn1, Zn2, Zn3 and Zn4, a coarser mesh of k-points may change the gradient by up to a quarter, or by 0.04 × 10²¹ V/m² where it is small.", "We haven't compared a gradient at Pt with measurement, so the known error doesn't cover it."], "caution": "Some of these results are doubtful; see the notes after them.", "values": {"sites": {"Sc": {"Vzz_1e21_V_per_m2": -0.61, "asymmetry": 0.59, "isotope": "45Sc", "quadrupole_coupling_size_MHz": 3.26, "highest_NQR_line_MHz": 0.673}, "Pt": {"Vzz_1e21_V_per_m2": -2.83, "asymmetry": 0.06, "Vzz_axis": "at 67° to its shortest bond (to Zn)"}, "Zn1": {"Vzz_1e21_V_per_m2": -6.75, "asymmetry": 0.48, "isotope": "67Zn", "quadrupole_coupling_size_MHz": 19.9, "highest_NQR_line_MHz": 5.73}, "Zn2": {"Vzz_1e21_V_per_m2": -1.33, "asymmetry": 0.65, "isotope": "67Zn", "quadrupole_coupling_size_MHz": 3.92, "highest_NQR_line_MHz": 1.1}, "Zn3": {"Vzz_1e21_V_per_m2": -4.03, "asymmetry": 0.79, "isotope": "67Zn", "quadrupole_coupling_size_MHz": 11.9, "highest_NQR_line_MHz": 3.26}, "Zn4": {"Vzz_1e21_V_per_m2": 3.65, "asymmetry": 0.76, "isotope": "67Zn", "quadrupole_coupling_size_MHz": 10.8, "highest_NQR_line_MHz": 2.97}}}, "structure": {"cell": {"a": 5.073, "b": 12.389, "c": 6.63, "beta": 111.74}, "sites": [["Sc", "2a", 0, 0, 0], ["Pt", "2c", 0, 0, 0.5], ["Zn", "2d", 0, 0.5, 0.5], ["Zn", "4e", 0.25, 0.25, 0], ["Zn", "8j", 0.1011, 0.3928, 0.21], ["Zn", "8j", 0.1663, 0.1753, 0.351]], "relaxed_in": "r²SCAN", "starting_structure": "a calculated one from the Alexandria database"}, "ground_state": {"method": "r²SCAN", "program": "dft", "energy_above_hull_meV_per_atom": 25, "magnetic_order": "none"}, "notes_on_the_results": {"notes": ["At Pt, a coarser mesh of k-points changes the gradient by 9%.", "By Löwdin's projections in the DFT code, Pt's d orbitals hold 9.35 electrons, and dxy + dx²−y² − (dxz + dyz)/2 − dz² is 0.00, with z along the axis of Vzz. These counts move charge from anions to cations, so they compare only between sites with like neighbours, and to about 0.03 electron. A positive imbalance makes Vzz more positive, but uneven p orbitals, which aren't counted, often outweigh it.", "The gradient at Pt is what is left of large parts that cancel."]}, "run_times": {"this_property": ["r²SCAN single point with electric field gradients (13 atoms, 1,120 k-points): 26 s on 16 vCPUs (Intel Xeon).", "r²SCAN single point with electric field gradients on a coarser k-mesh as a check (13 atoms, 450 k-points): 1.7 min on 4 vCPUs (Intel Xeon).", "r²SCAN single point (13 atoms, 450 k-points): 25 s on 16 vCPUs (AMD EPYC).", "Together these used 20 vCPU-minutes."]}}